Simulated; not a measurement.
{"formula": "SrFeZnP", "space_group": "P4/nmm", "property": "altermagnetism and spin splitting", "method": {"name": "r²SCAN+rVV10", "program": "dft", "known_error": "Its classing of a given order agreed with a second analysis for all 137 antiferromagnets in our tests, so it is as sure as the calculated order and structure."}, "notes": ["In the calculated order, spins are opposed in half of the Fe–Fe pairs at 2.67 Å and in all at 3.77 Å. The real crystal's pattern can be another.", "The remaining notes are on the crystal's structure and ground state.", "r²SCAN puts the magnetic metals Cr, Fe and Co too low in energy beside many of their compounds, so one that has been made can seem unstable, most of all where that element is among its competing phases.", "In square sheets of Fe in tetrahedra, r²SCAN gives moments that are too large, and often a gap. Real crystals with such sheets are mostly metals, with smaller moments or, as in FeSe and LiFeAs, no magnetic order.", "r²SCAN+rVV10 can give a metal moments that are too large, or that the real one lacks, and can choose the wrong order."], "caution": "The crystal's structure or ground state is in some doubt; see the notes after the results.", "values": {"is_altermagnet": false, "largest_spin_moment_within_a_sphere_μB": 2.35}, "structure": {"origin_choice": 2, "cell": {"a": 3.774, "c": 11.477}, "sites": [["Sr", "2c", 0.25, 0.25, 0.2487], ["Fe", "2a", 0.75, 0.25, 0], ["Zn", "2b", 0.75, 0.25, 0.5], ["P", "2c", 0.25, 0.25, 0.8867]], "relaxed_in": "r²SCAN+rVV10", "starting_structure": "a calculated one from the Alexandria database"}, "ground_state": {"method": "r²SCAN+rVV10", "program": "dft", "energy_above_hull_meV_per_atom": 186, "magnetic_order": "antiferromagnetic"}, "notes_on_the_results": {"notes": ["It isn't an altermagnet, since a translation takes one spin's atoms to the other's, which makes the two spins' bands the same at every k-point. None of the orders that were searched is one.", "The remaining notes are on the crystal's structure and ground state.", "In its magnetic order, a distortion strains the crystal by up to 1.2%, which is averaged out in the structure that is given."]}}